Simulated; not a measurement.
{"formula": "WTe2", "space_group": "Pmn2_1", "property": "relaxed structure and ground state", "method": {"name": "vdW-DF-cx", "program": "VASP 6.6.1", "in_general": "The crystal is relaxed with density functional theory in VASP, a plane-wave PAW code, using vdW-DF-cx, a nonlocal van der Waals functional, with spin. DFT starts from a learned potential's guess (PET-MAD or PET-OMat) where that lies near the starting structure, and from the starting structure too where the guess goes far. A few collinear magnetic orders are tried wherever a moment survives, and the relaxation keeps the starting symmetry unless such an order lowers it. All this is at 0 K, for perfectly ordered crystals, without zero-point energy, spin–orbit coupling or a Hubbard U. VASP gives the energies, forces and stresses, and our own optimiser moves the atoms and the cell, with the stress corrected for the finite cutoff."}, "values": {"volume_Å3_per_atom": 25.38, "density_g_per_cm3": 9.57, "formation_energy_eV_per_atom": -0.083, "band_gap_eV": 0.0, "magnetic_order": "none"}, "structure": {"cell": {"a": 3.477, "b": 6.259, "c": 13.997}, "sites": [["W", "2a", 0, 0.0454, 0], ["W", "2a", 0, 0.6003, 0.4844], ["Te", "2a", 0, 0.2045, 0.3882], ["Te", "2a", 0, 0.3018, 0.8423], ["Te", "2a", 0, 0.6494, 0.096], ["Te", "2a", 0, 0.8548, 0.6421]], "relaxed_in": "vdW-DF-cx", "starting_structure": "a calculated one from the Materials Project", "before_relaxation": {"space_group": "Pmn2_1", "cell": {"a": 3.519, "b": 6.302, "c": 15.006}, "sites": [["W", "2a", 0, 0.044, 0], ["W", "2a", 0, 0.6004, 0.4856], ["Te", "2a", 0, 0.2042, 0.3955], ["Te", "2a", 0, 0.3027, 0.8545], ["Te", "2a", 0, 0.648, 0.0901], ["Te", "2a", 0, 0.8577, 0.6312]]}}, "notes_on_the_results": {"notes": ["Relaxed WTe₂: space group Pmn2_1, 12 atoms in the primitive cell, 25.38 Å³ per atom, 9.57 g/cm³", "Neighbours: W1 has 6 Te at 2.71 to 2.82 Å and 4 W (2 at 2.83 and 2 at 3.48 Å) [WTe₆ octahedron, angles 76 to 117°]. W2 has 6 Te at 2.71 to 2.82 Å and 4 W (2 at 2.83 and 2 at 3.48 Å) [WTe₆ octahedron, angles 76 to 118°]. Te1 has 3 W (2 at 2.81 and 1 at 2.82 Å). Te2 has 3 W (2 at 2.71 and 1 at 2.73 Å). Te3 has 3 W (2 at 2.81 and 1 at 2.82 Å). Te4 has 3 W (2 at 2.71 and 1 at 2.72 Å).", "The strongest bonds, judged by their lengths, form layers, and the shortest contact between those is Te–Te at 3.87 Å.", "Formation energy: −0.083 eV per atom, from bcc W (space group Im-3m) and trigonal Te (space group P3_121).", "Magnetism: no moments. No lower state came from starting with parallel spins.", "Band gap (vdW-DF-cx): none, as the valence and conduction bands overlap, by at least 0.22 eV. The density of states at the Fermi level, averaged over about 0.1 eV, is 0.21 per eV per atom."]}, "run_times": {"this_calculation": ["VASP, vdW-DF-cx single point, 3 runs (12 atoms, light settings): from 86 s (84 k-points) to 2.9 min (84 k-points, spin-polarised) on 16 vCPUs (AMD EPYC), summing to 6.0 min.", "The learned potential PET-OMat, finite-difference Hessian to precondition DFT's relaxation, 3 runs (12 atoms): 8 to 14 s each on 4 vCPUs (AMD EPYC), summing to 32 s.", "VASP, vdW-DF-cx relaxation, 3 runs (12 atoms): from 4.2 min (80 k-points, 4 steps) to 8.3 min (64 k-points, 8 steps) on 16 vCPUs, summing to 17 min.", "VASP, vdW-DF-cx single point with band energies (12 atoms, 160 k-points, bands at 412 k-points): 7.7 min on 16 vCPUs (Intel Xeon).", "Together these used 8.2 vCPU-hours."]}}